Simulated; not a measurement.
{"formula": "ZrTiAs", "space_group": "I4/mmm", "property": "surface energy and work function", "of": {"face": "(0 0 1)", "termination": "Zr, with As at 0.74 Å beneath it as cut"}, "method": {"name": "r²SCAN on a slab", "program": "dft", "known_error": "In our r²SCAN tests, work functions were 0.2 eV too low on average and up to 0.7 (37 faces of 16 crystals), and five elements' mean surface energies within 21% of measurement; compounds' are untested."}, "notes": ["The surface stress is rough: in our test on one face of a metal, it went from 0.8 to 1.9 N/m with the mesh and the thickness.", "The cut breaks 28.0 Zr–Zr (3.40 Å) and 14.0 Zr–As (2.85 Å) bonds per nm², for the two new faces together.", "The slab is bare and stoichiometric. A learned potential (PET-OMat) chose its cut and starting positions, from which r²SCAN relaxed it. A reconstruction may have been missed, and no other thickness was tried."], "structure": {"cell": {"a": 3.778, "c": 14.875}, "sites": [["Zr", "4e", 0, 0, 0.1791], ["Ti", "4c", 0, 0.5, 0], ["As", "4e", 0, 0, 0.3709]], "relaxed_in": "r²SCAN", "starting_structure": "a measured one from the Crystallography Open Database", "slab": {"atoms": 12, "thickness_A": 14.9, "surface_cell": {"a": 3.78, "b": 3.78, "gamma": 90.0}}}, "values": {"surface_energy_J_per_m2": 1.89, "work_function_eV": 2.86, "tensile_surface_stress_averaged_over_directions_N_per_m": -2.7, "outer_atoms_move_out_from_slab_middle_A": {"Zr": -0.29}}, "ground_state": {"method": "r²SCAN", "program": "dft", "energy_above_hull_meV_per_atom": 0, "magnetic_order": "none"}, "run_times": {"this_property": ["The learned potential PET-OMat, first guess at the structure, which DFT may not use (6 atoms): 7 s on 4 vCPUs (Intel Xeon).", "The learned potential PET-OMat, screening and relaxations of candidate slabs, 3 runs (at most 112 atoms): from 38 s (1 face) to 2.3 min (12 faces) on 16 vCPUs (AMD EPYC), summing to 3.6 min.", "r²SCAN relaxation in a fixed cell, 6 runs (cell with vacuum): from 9 s (12 atoms, 100 k-points, 4 steps) to 2.5 min (48 atoms, 30 k-points, 5 steps) on 16 vCPUs, summing to 8.8 min.", "r²SCAN single point, 4 runs: from 37 s (12 atoms, 225 k-points, cell with vacuum) to 2.7 min (6 atoms, 1,980 k-points) on 4 vCPUs (AMD EPYC), summing to 5.3 min.", "r²SCAN single point, 7 runs: from 27 s (12 atoms, 1,080 k-points) to 2.7 min (48 atoms, 60 k-points, cell with vacuum) on 16 vCPUs (AMD EPYC), summing to 11 min.", "Together these used 6.6 vCPU-hours.", "These runs were for 6 cuts of its faces together."]}}